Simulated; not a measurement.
{"subject": "Segregation of Cu in place of Al to the Σ5 (310)[001] symmetric tilt boundary of IrAl (CsCl type)", "series": ["Guests in place of Al at the Σ5 (310)[001] symmetric tilt boundary of IrAl (CsCl type), in which the guest changes", "Cu in place of Al at the grain boundaries of IrAl (CsCl type), in which the boundary changes"], "method": "Plane-wave PAW r²SCAN, at a cutoff of 570 eV, with no spin–orbit coupling, zero-point energy or entropy. The periodic cell has 156 sites and one guest for every 0.85 nm² of the boundary, 9.0 Å from its images. Its size is fixed, and its second boundary, whose atoms are held, is 12.8 Å away. The learned potential PET-MAD proposed forms at the boundary from 33 starts. r²SCAN relaxed 4 of those forms, mostly the likeliest to be lowest. The perfect crystal, in a cell of 128 sites, was searched likewise. Throughout, the perfect crystal included, the guest replaces one Al atom. It may prefer another sort of site, which isn't compared here. A guest beside a vacancy wasn't tried, and a large one may lie lower there. Relaxations ran to 0.015 eV/Å, looser than the program's default, on 4 k-points with a Gaussian smearing of 0.25 eV. Each energy is a single point on 26 k-points, at a smearing of 0.15 eV, with a search for lower electronic states, extrapolated to no smearing. In those the program solves a few k-points and interpolates to the rest, which isn't its default, and the search's trials take a coarser mesh. The other cells' meshes are about as dense. The other methods are such single points on r²SCAN's lowest structures, scaled to their own volume of IrAl: PBEsol (360 eV, lengths × 0.9984) and RPBE (360 eV, lengths × 1.0128). Neighbours are an element's atoms up to 1.25 times as far as its nearest. A segregation energy is a form's energy less that of the guest's lowest form in the perfect crystal, so a negative one means that the boundary binds it. Whether the guest would dissolve or precipitate isn't tested.", "known_errors": "In our tests on 6 cases in conducting compounds, twice the area moved the lowest segregation energy by 0.03 eV on average (3% of the mean size, and at most 0.05 eV), and the change in the work of separation by 0.02 eV on average (2% of the mean size, and at most 0.03 eV). Harder searches on other potentials found a form over 0.05 eV lower, in the bulk or at the boundary, in 1 of 20 random cases, and on the faces in 1 of 20. The wider cells were of NiAl, RuAl and TiN, the searches were in those, ZrN and TaN, and neither had a silicide or an antisite. Perfect IrAl is barely stable against vacancies, and in r²SCAN slightly unstable. ", "lab_check": "Too few measurements could be compared to pass or fail our segregation energies in conducting compounds. Against the only one, a loosely measured free energy in NiAl, r²SCAN bound the guest too strongly, by 438% of the measured size.", "clean_boundary": {"method": "r²SCAN", "crystal": "CsCl type", "sigma": 5, "disorientation_deg": 36.87, "energy_J_m2": 1.369, "excess_volume_A": 0.5, "work_of_separation_J_m2": 3.67, "roomiest_hole_radius_A": 2.25, "roomiest_hole_radius_in_the_bulk_A": 1.67, "repeat_in_coincidence_cells": 1, "found_by": "A search of 1,011 trials on interatomic potentials, ranked by the learned PET-MAD, varied the grains' slide, the boundary's number of atoms and its repeat, at the crystal's composition. r²SCAN relaxed the lowest candidates, and this is the lowest of those that ended soundly, or the simplest that ties with it."}, "in_the_perfect_crystal": [{"form": "in place of Al", "r²SCAN": {"site_without_the_guest": {"neighbours": "8 Ir at a mean 2.59 Å and 6 Al at a mean 2.99 Å", "Voronoi_volume_A3": 13.4}, "guest_to_neighbours_A": {"Ir": [2.62, 2.62, 2.62, 2.62, 2.62, 2.62, 2.62, 2.62], "Al": [2.95, 2.95, 2.95, 2.95, 2.95, 2.95]}, "guest_Voronoi_volume_A3": 13.6, "largest_move_of_the_host_A": 0.04, "guest_Bader_charge_e": 0.28}}], "at_the_boundary": [{"form": "in place of Al, 1.3 Å from the plane", "such_places_per_nm2": 7.06, "r²SCAN": {"site_without_the_guest": {"neighbours": "6 Ir at a mean 2.57 Å and 6 Al at a mean 2.92 Å", "Voronoi_volume_A3": 14.5}, "guest_to_neighbours_A": {"Al": [2.36, 2.91, 2.93, 2.94, 2.94], "Ir": [2.61, 2.61, 2.62, 2.62, 2.69, 2.69]}, "guest_Voronoi_volume_A3": 14.5, "largest_move_of_the_host_A": 0.12, "guest_Bader_charge_e": -0.02, "segregation_energy_eV": -0.06}}, {"form": "in place of Al, on the plane (the roomiest site)", "such_places_per_nm2": 3.53, "r²SCAN": {"site_without_the_guest": {"neighbours": "8 Ir at a mean 2.72 Å and 6 Al at a mean 3.11 Å", "Voronoi_volume_A3": 15.9}, "guest_to_neighbours_A": {"Ir": [2.69, 2.69, 2.69, 2.7, 2.91, 2.91, 2.91, 2.91], "Al": [2.77, 2.77, 2.96, 2.96, 3.33, 3.33]}, "guest_Voronoi_volume_A3": 16.1, "largest_move_of_the_host_A": 0.07, "guest_Bader_charge_e": 0.21, "segregation_energy_eV": 0.44}}, {"form": "in place of Al, 2.0 Å from the plane", "such_places_per_nm2": 7.06, "r²SCAN": {"site_without_the_guest": {"neighbours": "8 Ir at a mean 2.65 Å and 5 Al at a mean 3.02 Å", "Voronoi_volume_A3": 14.6}, "guest_to_neighbours_A": {"Ir": [2.59, 2.59, 2.66, 2.67, 2.7, 2.7, 2.81, 2.81], "Al": [2.76, 2.94, 2.94, 3.11, 3.22]}, "guest_Voronoi_volume_A3": 14.9, "largest_move_of_the_host_A": 0.09, "guest_Bader_charge_e": 0.27, "segregation_energy_eV": 0.67}}, {"form": "in place of Al, 3.1 Å from the plane (the tightest site)", "such_places_per_nm2": 7.06, "r²SCAN": {"site_without_the_guest": {"neighbours": "8 Ir at a mean 2.58 Å and 6 Al at a mean 3.03 Å", "Voronoi_volume_A3": 13.4}, "guest_to_neighbours_A": {"Ir": [2.53, 2.53, 2.58, 2.58, 2.63, 2.63, 2.64, 2.64], "Al": [2.87, 2.92, 2.97, 2.97, 3.05, 3.27]}, "guest_Voronoi_volume_A3": 13.4, "largest_move_of_the_host_A": 0.04, "guest_Bader_charge_e": 0.3, "segregation_energy_eV": 0.93}}], "lowest_form": {"segregation_energy_eV": {"r²SCAN": -0.06, "PBEsol": -0.08, "RPBE": -0.06}, "agreement": "The methods agree on the sign. In r²SCAN, PBEsol and RPBE the boundary binds the guest. They span 0.02 eV, or 25% of the largest."}, "cohesion": {"method": "The cell is parted at the weakest cut that was found for the clean boundary (others may be as weak) by 13 Å of vacuum, with a dipole correction, and relaxed. The change in the work of separation is the guest's energy on the faces less that in its lowest form at the boundary (Rice and Wang's measure), so a positive one strengthens it and a negative one embrittles it. This is ideal brittle parting, with no plasticity, and it matters only as far as the guest gathers there. r²SCAN relaxed 3 of the potential's forms on the faces.", "lab_check": "Too few measurements could be compared to pass or fail our changes to cohesion in conducting compounds. r²SCAN had the right sign for 0 of 2 guests that mechanical tests find to strengthen NiAl's boundaries, or for 2 of 2 with the guest left where the cut finds it. No other compound was checked.", "with_the_guest_in_its_lowest_form_on_or_just_under_either_face": {"form": "in place of Al, in the outermost plane of a face that ends in Al", "r²SCAN": {"site_without_the_guest": {"neighbours": "4 Ir at a mean 2.51 Å and 3 Al at a mean 2.91 Å"}, "guest_to_neighbours_A": {"Ir": [2.58, 2.58, 2.58, 2.59], "Al": [2.81, 2.9, 2.9]}, "largest_move_of_the_host_A": 0.1, "guest_Bader_charge_e": 0.13, "change_in_work_function_eV": 0.16, "segregation_energy_eV": 0.7}, "change_in_work_of_separation_eV_per_guest": {"r²SCAN": 0.76, "PBEsol": 0.75, "RPBE": 0.49}, "at_this_coverage": {"r²SCAN": {"J_m2": 0.14, "percent_of_the_clean_work": 3.9}}, "agreement": "The methods agree on the sign. In r²SCAN, PBEsol and RPBE it raises the work of separation of the boundary. They span 0.27 eV, or 36% of the largest."}, "with_the_guest_left_where_that_cut_finds_it": "the same form"}, "structure": {"about": "The lowest form at the boundary, relaxed in r²SCAN, in Å, from the guest outwards. The boundary is normal to z.", "cell": [[8.981, 0.0, 0.0], [0.0, 9.467, 0.0], [0.0, 0.0, 25.613]], "atoms": "Cu 0.00 0.00 0.00; Al 0.00 0.01 2.36; Ir -1.51 -1.92 -0.91; Ir 1.51 -1.92 -0.91; Ir 1.49 0.98 -1.91; Ir -1.50 0.98 -1.91; Ir -1.52 1.85 1.22; Ir 1.52 1.85 1.22; Al 0.00 2.81 -0.75; Al 0.00 -0.98 -2.76; Al -2.94 0.03 -0.12; Al 2.94 0.03 -0.12; Al 0.00 -2.78 1.15; Al 2.99 0.03 2.47; Al -2.99 0.03 2.47; Ir 1.50 -1.89 3.26; Ir -1.50 -1.89 3.25; Al 2.99 2.85 -0.78; Al -2.99 2.85 -0.78; Al 2.99 -0.99 -2.80; Al -2.99 -0.99 -2.80; Al 0.00 1.88 -3.80; Al 0.00 2.87 3.15; Al 0.00 -3.81 -1.89; Al -2.98 -2.82 1.17; Al 2.98 -2.82 1.17; Ir 1.49 0.97 4.24; Ir -1.49 0.97 4.24; Ir 1.49 -4.70 -0.10; Ir -1.49 -4.70 -0.10; Ir 1.49 -0.04 -4.72; Ir -1.49 -0.04 -4.72; Ir 4.49 -1.89 -0.89; Ir 1.49 3.75 -2.87; Ir -1.50 3.75 -2.87; Ir 4.49 0.97 -1.88; Ir -4.49 1.77 1.18; Ir 1.49 -2.87 -3.81; Ir -1.50 -2.87 -3.81; Al 2.99 1.88 -3.78; Al -2.99 1.88 -3.78; Al 2.99 -3.80 -1.89; Al -2.99 -3.80 -1.89; Al 3.00 2.87 3.14; Al -3.00 2.87 3.14; Al 0.00 -0.99 5.15; Ir 1.50 -4.67 2.46; Ir -1.50 -4.67 2.46; Al 0.00 -3.80 4.26; Ir 4.49 -1.89 3.27; Al 0.00 -1.93 -5.70; Al 2.99 -0.99 5.16; Al -2.99 -0.99 5.16; Ir 4.49 0.98 4.25; Al 0.00 1.88 6.15; Al 2.99 -3.80 4.26; Al -2.99 -3.80 4.26; Ir 4.49 -4.68 -0.10; Ir 4.49 -0.04 -4.71; Ir 4.49 3.75 -2.86; Ir 1.50 2.78 -5.72; Ir -1.50 2.78 -5.72; Ir 4.49 -2.87 -3.81; Ir 1.50 3.75 5.23; Ir -1.50 3.75 5.23; Al 0.00 4.68 -4.73; Al 0.00 0.86 -6.63; Al 2.99 -1.93 -5.70; Al -2.99 -1.93 -5.70; Ir 4.49 -4.66 2.47; Ir 1.50 -2.87 6.17; Ir -1.50 -2.87 6.17; Al 2.99 1.88 6.15; Al -2.99 1.88 6.15; Ir 1.49 -0.04 7.07; Ir -1.50 -0.04 7.07; Al 2.99 4.68 -4.72; Al -2.99 4.68 -4.72; Al 2.99 0.86 -6.63; Al -2.99 0.86 -6.63; Ir 4.49 2.78 -5.71; Ir 1.50 -1.00 -7.57; Ir -1.50 -1.00 -7.57; Ir 1.50 -3.85 -6.63; Ir -1.50 -3.85 -6.63; Ir 4.49 3.75 5.22; Ir 4.49 -2.87 6.17; Al 0.00 -1.93 8.06; Ir 4.49 -0.03 7.07; Al 0.00 3.73 -7.62; Al 0.00 4.68 7.09; Ir 1.50 2.78 8.08; Ir -1.50 2.78 8.08; Al 2.99 -1.93 8.06; Al -3.00 -1.93 8.06; Ir 1.50 1.77 -8.54; Ir -1.50 1.77 -8.54; Ir 4.49 -1.00 -7.57; Ir 4.49 -3.85 -6.62; Al 2.99 3.73 -7.62; Al -3.00 3.73 -7.62; Al 2.99 4.68 7.09; Al -2.99 4.68 7.09; Al 0.00 -2.91 -8.53; Al 0.00 0.86 8.99; Al 2.99 -2.91 -8.53; Al -3.00 -2.91 -8.53; Al 2.99 0.86 8.99; Al -2.99 0.86 8.99; Ir 4.49 2.78 8.08; Al 0.00 -0.12 -9.67; Ir 4.49 1.77 -8.54; Ir 1.50 -3.85 8.99; Ir -1.50 -3.85 8.99; Ir 1.50 -1.00 9.93; Ir -1.50 -1.00 9.93; Al 2.99 -0.12 -9.67; Al -3.00 -0.12 -9.67; Ir 1.50 -2.05 -10.33; Ir -1.50 -2.05 -10.33; Al 0.00 3.73 9.99; Al 0.00 2.73 -10.33; Ir 1.50 4.63 -9.53; Ir -1.50 4.63 -9.53; Ir 4.49 -3.85 8.99; Ir 4.49 -1.00 9.93; Al 2.99 3.73 9.99; Al -3.00 3.73 9.99; Al 2.99 2.73 -10.33; Al -3.00 2.73 -10.33; Ir 1.50 1.76 10.90; Ir -1.50 1.76 10.90; Al 0.00 -2.91 10.90; Ir 4.49 -2.05 -10.33; Ir 4.49 4.63 -9.53; Al 2.99 -2.91 10.90; Al -3.00 -2.91 10.90; Ir 1.50 0.99 -11.62; Ir -1.50 0.99 -11.62; Ir 4.49 1.76 10.90; Al 0.00 -0.12 12.03; Al 0.00 -3.91 -11.62; Al 2.99 -0.12 12.03; Al -3.00 -0.12 12.03; Ir 4.49 0.99 -11.62; Al 2.99 -3.91 -11.62; Al -3.00 -3.91 -11.62; Ir 1.50 4.63 11.89; Ir -1.50 4.63 11.89; Ir 1.50 -2.05 12.70; Ir -1.50 -2.05 12.70; Al 0.00 2.73 12.69; Al 2.99 2.73 12.69; Al -3.00 2.73 12.69; Ir 4.49 4.63 11.89; Ir 4.49 -2.05 12.70"}, "run_times": ["relaxations with the learned potential PET-MAD, which propose the guest's sites, 3 runs (128 to 156 atoms): 42 to 151 s each on 16 vCPUs (AMD EPYC).", "r²SCAN relaxation, 8 runs (128 to 156 atoms): 128 to 703 s each on 8 vCPUs (AMD EPYC, Intel Xeon).", "r²SCAN single point, with a search for lower electronic states, in the DFT code, 3 runs (128 to 156 atoms): 34 to 68 s each on one H200.", "r²SCAN single point, with a search for lower electronic states, in the DFT code, 5 runs (128 to 156 atoms): 301 to 1,889 s each on 16 vCPUs (AMD EPYC, AMD EPYC 9755, Intel Xeon).", "PBEsol stresses of the perfect crystal, for its lattice, in the DFT code (2 atoms): 8 s on 16 vCPUs (AMD EPYC).", "PBEsol single point, with a search for lower electronic states, in the DFT code, 4 runs (128 to 156 atoms): 75 to 844 s each on 16 vCPUs (AMD EPYC, Intel Xeon).", "RPBE stresses of the perfect crystal, for its lattice, in the DFT code (2 atoms): 8 s on 16 vCPUs (AMD EPYC).", "RPBE single point, with a search for lower electronic states, in the DFT code, 4 runs (128 to 156 atoms): 102 to 1,449 s each on 16 vCPUs (AMD EPYC, Intel Xeon).", "PBEsol single point, with a search for lower electronic states, in the DFT code, 2 runs (156 atoms): 19 to 29 s each on one H200.", "RPBE single point, with a search for lower electronic states, in the DFT code, 2 runs (156 atoms): 17 to 27 s each on one H200.", "r²SCAN relaxation, 5 runs (156 atoms): 204 to 510 s each on 16 vCPUs (AMD EPYC, Intel Xeon).", "r²SCAN single point, with a search for lower electronic states, in the DFT code, in which at least one calculation stopped for want of memory: 204 s on 16 vCPUs (Intel Xeon).", "r²SCAN single point, with a search for lower electronic states, in the DFT code (156 atoms): 2,226 s on 32 vCPUs (Intel Xeon)."]}